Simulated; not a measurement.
{"material": "amorphous Zr₀.₆Al₀.₄O₁.₈ on monolayer WS₂", "family": "amorphous insulators on monolayer channels", "design": {"channel": "WS2", "host": "Zr", "guest": "Al", "share": 0.4, "nitrogen": 0}, "what": "one periodic stack of amorphous Zr₀.₆Al₀.₄O₁.₈ and monolayer WS₂, with two interfaces", "formula": "Al16W12Zr24H8O76S24", "method": "A stack is periodic, with one perfect trigonal prismatic sheet of 12 formula units between the two faces of a film of the insulator. The film was melted and quenched alone by the learned potential PET-MAD, with every mass set to 25 u, and four hydrogens on each face, which extra anions balance (two H₂O in an oxide). Restraints kept it within 21 Å, the anions apart, and each hydrogen on an anion near its face. That potential, with D3's dispersion, laid the sheet on the film and set the stack's height. Then r²SCAN+rVV10 relaxed its atoms for up to about eight steps at Γ, and r²SCAN at one other k-point lined up the sheet and the film's middle by the potentials at their atoms. The insulator's edges are medians over 6 cells of the glass alone, which PET-MAD quenched and r²SCAN relaxed. They are from PBE0 with 1/ε∞ of exact exchange, in one snapshot of PET-MAD's zero-point and 300 K vibrations. The sheet is cut from the 2H crystal, as r²SCAN+rVV10 relaxes that. Its edges are the free sheet's in HSE06, each moved as spin–orbit coupling moves r²SCAN's. The code is our DFT code, but for the crystal, the spin–orbit shifts and the glass's ε∞, which are VASP's.", "check_against_measurements": {"summary": "This method failed its check, against 20 barriers for holes by photoemission on MoS₂ and WS₂ of one or more layers. A change of insulator was 1.31 eV off (root mean square), where 0.5 was allowed and predicting no change gives 1.28. The values were 1.0 eV off, and the worst, one each of TiO₂ and ZnO, 2.5 eV. Three changes of channel on silica were 0.95 eV off, against 0.57. Six conduction edges by internal photoemission were from 0.4 eV too low to 1.4 eV too high. These figures are from before hydrogen was tethered to the anions in the melt. The channel's gap, which the barrier for electrons subtracts, is unchecked, as are the density, the permittivity and the bonds.", "properties": {}}, "caveats": ["The barriers rest on the dipoles of the film's faces, which the potential and the assumed amount of hydrogen set, and the standard errors leave that out. The potential feels no long-range field, and nothing keeps a film unpolarised. So a stack's barriers are for the film's middle, between faces whose own can differ by 2 eV. An insulator that is grown on a sheet may meet it quite differently, and its screening of the sheet's gap isn't included.", "A stack has a gap if r²SCAN gives it over 0.3 eV at its one k-point. The others are averaged in, and the mean is unsound if they are the majority.", "By our own rule, a cell is partly crystallised if its cations' strongest Bragg peak is over half a perfect crystal's. Glassy ones have 0.15 to 0.4 of it, and some lie between.", "The hybrid's gaps of these glasses can miss those of real films by about 2 eV either way. Silica's is 9.9 eV against a measured 8.9 (Afanas'ev and Stesmans, 2000).", "The quick quench leaves defects in some films, such as molecules of water, or silicon with under four anions."], "against_photoemission": "This very pair wasn't compared. In the check's ZrO₂ on monolayer WS₂, the barrier for holes is 0.57 eV below one group's measured value. This design may miss by another amount.", "this_stack": {"electron_barrier_ev": 1.489, "hole_barrier_ev": 2.501, "r2scan_gap_at_one_k_point_ev": 2.435}, "mean_of_all_stacks": {"electron_barrier_ev": 1.717, "hole_barrier_ev": 2.273, "percent_with_a_gap": 100.0}, "partly_crystallised": false, "strongest_bragg_peak_of_the_cations": 0.185, "closest_pair_across_without_hydrogen": {"atoms": "S–O", "angstrom": 2.86}, "hydrogens_on_no_anion": 0, "quench_ps": 15.0, "structure_from_learned_potential": {"lattice_angstrom": [[10.97, 0.0, 0.0], [-5.485, 9.5, 0.0], [0.0, 0.0, 25.067]], "sites_fractional": [["W", 0.151, 0.6665, 0.0607], ["S", 0.8193, 0.3339, 0.9979], ["S", 0.8169, 0.333, 0.1229], ["W", 0.3184, 0.9999, 0.0606], ["S", 0.9848, 0.6666, 0.9982], ["S", 0.983, 0.6653, 0.122], ["W", 0.1511, 0.1671, 0.0611], ["S", 0.817, 0.8322, 0.9986], ["S", 0.818, 0.834, 0.1234], ["W", 0.3176, 0.4993, 0.0613], ["S", 0.9853, 0.1669, 0.9985], ["S", 0.9839, 0.1661, 0.1233], ["W", 0.4828, 0.8319, 0.0599], ["S", 0.1518, 0.4998, 0.9989], ["S", 0.1512, 0.5009, 0.1233], ["W", 0.4842, 0.3326, 0.0613], ["S", 0.1509, 0.0001, 0.9986], ["S", 0.1508, 0.9994, 0.122], ["W", 0.6509, 0.6667, 0.0613], ["S", 0.3177, 0.3332, 0.999], ["S", 0.3179, 0.3327, 0.1237], ["W", 0.8188, 1.0, 0.0603], ["S", 0.4838, 0.6649, 0.9987], ["S", 0.4842, 0.6675, 0.1232], ["W", 0.6511, 0.1685, 0.0596], ["S", 0.3169, 0.8327, 0.998], ["S", 0.318, 0.8338, 0.1226], ["W", 0.8174, 0.4991, 0.0603], ["S", 0.4834, 0.1673, 0.998], ["S", 0.4848, 0.1662, 0.1228], ["W", 0.9835, 0.8323, 0.0607], ["S", 0.6504, 0.4999, 0.9992], ["S", 0.6513, 0.5001, 0.1234], ["W", 0.9844, 0.333, 0.061], ["S", 0.651, 0.9993, 0.9978], ["S", 0.65, 0.0008, 0.1201], ["Al", 0.1167, 0.6544, 0.7017], ["Al", 0.4088, 0.2215, 0.2771], ["O", 0.9613, 0.0198, 0.5678], ["O", 0.7904, 0.3353, 0.4151], ["O", 0.4022, 0.8436, 0.315], ["O", 0.3428, 0.4683, 0.3954], ["O", 0.5905, 0.8735, 0.6447], ["O", 0.5195, 0.255, 0.8159], ["O", 0.3201, 0.1075, 0.2254], ["Zr", 0.3383, 0.0716, 0.4737], ["O", 0.2642, 0.6883, 0.6564], ["O", 0.2211, 0.9257, 0.8327], ["O", 0.3288, 0.4601, 0.6692], ["Zr", 0.561, 0.9861, 0.5822], ["O", 0.5107, 0.2589, 0.6929], ["Zr", 0.6883, 0.5263, 0.3081], ["O", 0.2682, 0.2293, 0.3144], ["O", 0.0467, 0.4887, 0.5993], ["O", 0.8946, 0.9216, 0.3518], ["Zr", 0.816, 0.8933, 0.2733], ["Zr", 0.0617, 0.6239, 0.533], ["O", 0.8177, 0.1465, 0.3026], ["Zr", 0.7901, 0.9552, 0.5123], ["O", 0.8861, 0.8441, 0.4937], ["O", 0.6159, 0.5986, 0.473], ["O", 0.4108, 0.7471, 0.4291], ["O", 0.6273, 0.6324, 0.6835], ["O", 0.4162, 0.4244, 0.7569], ["O", 0.2452, 0.0915, 0.7425], ["O", 0.177, 0.9432, 0.3096], ["Zr", 0.6357, 0.2477, 0.756], ["O", 0.5597, 0.8211, 0.5253], ["O", 0.861, 0.4006, 0.5285], ["O", 0.9549, 0.2257, 0.6449], ["Al", 0.0535, 0.168, 0.6076], ["O", 0.5105, 0.1549, 0.3147], ["O", 0.505, 0.4828, 0.8869], ["O", 0.2922, 0.9552, 0.4011], ["Zr", 0.8196, 0.0613, 0.3836], ["O", 0.6525, 0.8845, 0.3325], ["O", 0.9567, 0.6506, 0.691], ["O", 0.0456, 0.1783, 0.3766], ["Zr", 0.7271, 0.2334, 0.487], ["O", 0.1369, 0.1314, 0.6599], ["O", 0.6592, 0.9333, 0.2349], ["Zr", 0.5523, 0.4483, 0.816], ["Al", 0.6067, 0.2308, 0.3811], ["O", 0.4795, 0.0268, 0.7518], ["O", 0.548, 0.2124, 0.4506], ["Zr", 0.2532, 0.5331, 0.6053], ["O", 0.7784, 0.2993, 0.6805], ["O", 0.2291, 0.8179, 0.4878], ["O", 0.4296, 0.5304, 0.5655], ["O", 0.6167, 0.6353, 0.3652], ["Al", 0.9224, 0.3291, 0.2942], ["Zr", 0.427, 0.8552, 0.7009], ["O", 0.799, 0.24, 0.7822], ["Zr", 0.3325, 0.2726, 0.6932], ["O", 0.8541, 0.8699, 0.6862], ["Zr", 0.4723, 0.4096, 0.4308], ["Al", 0.7003, 0.7925, 0.6451], ["Al", 0.3877, 0.7994, 0.4923], ["O", 0.7632, 0.6996, 0.262], ["O", 0.8332, 0.427, 0.3032], ["O", 0.7161, 0.4715, 0.7635], ["O", 0.7671, 0.1091, 0.5614], ["Zr", 0.4735, 0.705, 0.3636], ["O", 0.0011, 0.6105, 0.455], ["Zr", 0.8098, 0.7564, 0.4172], ["O", 0.3354, 0.5664, 0.3039], ["O", 0.0767, 0.4918, 0.7291], ["Zr", 0.8109, 0.6659, 0.7285], ["Zr", 0.1989, 0.3608, 0.3379], ["Al", 0.1348, 0.7846, 0.428], ["O", 0.197, 0.0356, 0.5278], ["Al", 0.3016, 0.9775, 0.7709], ["Al", 0.1531, 0.97, 0.2399], ["O", 0.1388, 0.7006, 0.3668], ["O", 0.2903, 0.1858, 0.4191], ["O", 0.6392, 0.0838, 0.379], ["O", 0.0171, 0.7527, 0.5661], ["O", 0.7179, 0.7657, 0.5778], ["O", 0.0367, 0.8715, 0.4181], ["O", 0.1195, 0.8069, 0.2151], ["O", 0.2327, 0.8174, 0.7341], ["Zr", 0.1366, 0.0487, 0.3693], ["Al", 0.496, 0.1906, 0.6283], ["O", 0.6265, 0.2177, 0.5819], ["Zr", 0.9433, 0.2943, 0.727], ["O", 0.0717, 0.3466, 0.258], ["O", 0.3885, 0.2613, 0.6122], ["O", 0.1808, 0.3203, 0.5746], ["Al", 0.5793, 0.661, 0.5337], ["Al", 0.4614, 0.5753, 0.7159], ["O", 0.2743, 0.6581, 0.541], ["O", 0.6789, 0.6674, 0.7959], ["Al", 0.2641, 0.8628, 0.339], ["O", 0.8445, 0.6243, 0.3699], ["O", 0.8342, 0.1325, 0.4637], ["Zr", 0.0295, 0.0145, 0.7259], ["O", 0.4369, 0.0066, 0.6365], ["O", 0.0031, 0.9934, 0.2426], ["O", 0.0377, 0.4075, 0.3497], ["O", 0.5803, 0.3787, 0.3729], ["O", 0.9711, 0.8378, 0.7751], ["Al", 0.0249, 0.9068, 0.5423], ["O", 0.0114, 0.1641, 0.7553], ["O", 0.4134, 0.3094, 0.5026], ["O", 0.5368, 0.3943, 0.2634], ["Zr", 0.8488, 0.3088, 0.6063], ["Zr", 0.589, 0.0185, 0.2998], ["O", 0.7281, 0.8857, 0.4331], ["Al", 0.3505, 0.3429, 0.5598], ["Zr", 0.9447, 0.5149, 0.3799], ["O", 0.4789, 0.9938, 0.5108], ["O", 0.4607, 0.7219, 0.7397], ["H", 0.0616, 0.2839, 0.2292], ["H", 0.0269, 0.7299, 0.2221], ["H", 0.6589, 0.9543, 0.1972], ["H", 0.307, 0.6023, 0.2744], ["H", 0.6661, 0.7421, 0.8094], ["H", 0.0369, 0.8416, 0.8026], ["H", 0.5338, 0.4968, 0.9236], ["H", 0.2438, 0.995, 0.86]]}, "structure_after_r2scan": {"lattice_angstrom": [[10.97, 0.0, 0.0], [-5.485, 9.5, 0.0], [0.0, 0.0, 25.067]], "sites_fractional": [["W", 0.1336, 0.6693, 0.0575], ["S", 0.8013, 0.3362, 0.9941], ["S", 0.7995, 0.3353, 0.1197], ["W", 0.3011, 0.0025, 0.0574], ["S", 0.9672, 0.6692, 0.9945], ["S", 0.9651, 0.6668, 0.1194], ["W", 0.1336, 0.1691, 0.0578], ["S", 0.8002, 0.8349, 0.9948], ["S", 0.8002, 0.8359, 0.1203], ["W", 0.3, 0.5017, 0.0579], ["S", 0.9677, 0.1692, 0.9948], ["S", 0.9663, 0.1689, 0.1202], ["W", 0.4658, 0.8348, 0.0566], ["S", 0.134, 0.5024, 0.9951], ["S", 0.1331, 0.5025, 0.1203], ["W", 0.4665, 0.3352, 0.0576], ["S", 0.1335, 0.0023, 0.9951], ["S", 0.1341, 0.0019, 0.1197], ["W", 0.6336, 0.6689, 0.0577], ["S", 0.2995, 0.335, 0.9953], ["S", 0.3004, 0.3352, 0.1208], ["W", 0.8009, 0.0023, 0.057], ["S", 0.4664, 0.6674, 0.9949], ["S", 0.4669, 0.6696, 0.1201], ["W", 0.6335, 0.1702, 0.0562], ["S", 0.2994, 0.8354, 0.9944], ["S", 0.301, 0.8358, 0.12], ["W", 0.8, 0.5019, 0.0569], ["S", 0.4662, 0.1695, 0.9941], ["S", 0.4683, 0.1693, 0.1197], ["W", 0.9666, 0.835, 0.0576], ["S", 0.6334, 0.5022, 0.9952], ["S", 0.6339, 0.502, 0.1202], ["W", 0.9668, 0.3356, 0.0574], ["S", 0.6337, 0.002, 0.9941], ["S", 0.6325, 0.0031, 0.1179], ["Al", 0.122, 0.6531, 0.7026], ["Al", 0.4162, 0.2229, 0.2776], ["O", 0.9645, 0.0176, 0.5688], ["O", 0.7967, 0.3359, 0.4163], ["O", 0.4116, 0.8445, 0.3166], ["O", 0.3543, 0.469, 0.3961], ["O", 0.5953, 0.8713, 0.6449], ["O", 0.525, 0.2545, 0.818], ["O", 0.3259, 0.1085, 0.2263], ["Zr", 0.3427, 0.0707, 0.4754], ["O", 0.2691, 0.687, 0.6573], ["O", 0.227, 0.9224, 0.8338], ["O", 0.3331, 0.4584, 0.6702], ["Zr", 0.5659, 0.9855, 0.583], ["O", 0.5146, 0.2562, 0.6944], ["Zr", 0.698, 0.5294, 0.3085], ["O", 0.2763, 0.2296, 0.3155], ["O", 0.0517, 0.486, 0.6002], ["O", 0.9021, 0.922, 0.3534], ["Zr", 0.8232, 0.8959, 0.2743], ["Zr", 0.0665, 0.6226, 0.534], ["O", 0.8268, 0.1474, 0.3048], ["Zr", 0.7936, 0.9527, 0.5127], ["O", 0.8914, 0.8431, 0.4944], ["O", 0.6182, 0.5948, 0.4739], ["O", 0.4156, 0.7461, 0.43], ["O", 0.6318, 0.6302, 0.6843], ["O", 0.4233, 0.4227, 0.7572], ["O", 0.2495, 0.0887, 0.7436], ["O", 0.1861, 0.9428, 0.3104], ["Zr", 0.6398, 0.2463, 0.7577], ["O", 0.5643, 0.8186, 0.5261], ["O", 0.8649, 0.3983, 0.5295], ["O", 0.9576, 0.2225, 0.6456], ["Al", 0.0572, 0.1654, 0.6089], ["O", 0.5177, 0.1555, 0.3154], ["O", 0.4826, 0.4804, 0.8833], ["O", 0.3005, 0.9537, 0.4028], ["Zr", 0.8272, 0.062, 0.3847], ["O", 0.6618, 0.888, 0.3335], ["O", 0.9615, 0.6492, 0.6927], ["O", 0.0531, 0.1788, 0.3773], ["Zr", 0.7317, 0.2325, 0.4872], ["O", 0.1409, 0.1287, 0.6609], ["O", 0.6695, 0.9399, 0.2353], ["Zr", 0.5541, 0.4464, 0.8179], ["Al", 0.6138, 0.232, 0.3815], ["O", 0.4839, 0.0247, 0.7528], ["O", 0.5522, 0.2129, 0.4509], ["Zr", 0.2576, 0.5307, 0.6064], ["O", 0.7823, 0.296, 0.6818], ["O", 0.2336, 0.8154, 0.4894], ["O", 0.4334, 0.5268, 0.5664], ["O", 0.629, 0.6404, 0.3647], ["Al", 0.9325, 0.3297, 0.2957], ["Zr", 0.4322, 0.8539, 0.7016], ["O", 0.8039, 0.2392, 0.7834], ["Zr", 0.3366, 0.27, 0.6946], ["O", 0.8582, 0.8678, 0.687], ["Zr", 0.4782, 0.4043, 0.4326], ["Al", 0.7048, 0.7901, 0.6456], ["Al", 0.3931, 0.7978, 0.4934], ["O", 0.7744, 0.7036, 0.2628], ["O", 0.8423, 0.427, 0.3043], ["O", 0.7183, 0.4688, 0.7643], ["O", 0.7713, 0.1074, 0.5618], ["Zr", 0.4831, 0.7062, 0.3652], ["O", 0.0059, 0.6106, 0.4561], ["Zr", 0.818, 0.7572, 0.4172], ["O", 0.3446, 0.5683, 0.3055], ["O", 0.0824, 0.4901, 0.7294], ["Zr", 0.8144, 0.6627, 0.7299], ["Zr", 0.2078, 0.3616, 0.3393], ["Al", 0.1417, 0.7844, 0.4293], ["O", 0.2014, 0.0335, 0.5298], ["Al", 0.3065, 0.9756, 0.7722], ["Al", 0.1593, 0.9723, 0.2411], ["O", 0.1455, 0.7009, 0.3679], ["O", 0.2938, 0.1832, 0.4203], ["O", 0.6462, 0.085, 0.3802], ["O", 0.0208, 0.7501, 0.5675], ["O", 0.7216, 0.761, 0.5786], ["O", 0.0449, 0.8722, 0.4191], ["O", 0.1168, 0.81, 0.2133], ["O", 0.2378, 0.8159, 0.7349], ["Zr", 0.1413, 0.0475, 0.3693], ["Al", 0.5009, 0.1892, 0.6298], ["O", 0.6308, 0.2154, 0.5834], ["Zr", 0.9475, 0.2925, 0.7279], ["O", 0.0816, 0.3433, 0.2604], ["O", 0.3928, 0.2592, 0.6138], ["O", 0.1846, 0.317, 0.5757], ["Al", 0.5829, 0.6574, 0.5345], ["Al", 0.4662, 0.5734, 0.7166], ["O", 0.2803, 0.6573, 0.5424], ["O", 0.6832, 0.6653, 0.7975], ["Al", 0.273, 0.8628, 0.3406], ["O", 0.854, 0.6257, 0.3701], ["O", 0.8399, 0.1312, 0.4645], ["Zr", 0.0336, 0.0112, 0.7269], ["O", 0.4429, 0.0057, 0.6378], ["O", 0.0128, 0.0009, 0.2464], ["O", 0.046, 0.408, 0.3517], ["O", 0.5897, 0.3811, 0.374], ["O", 0.9749, 0.8349, 0.7766], ["Al", 0.0287, 0.9046, 0.5436], ["O", 0.0157, 0.1617, 0.755], ["O", 0.4175, 0.3037, 0.5045], ["O", 0.5454, 0.3959, 0.2649], ["Zr", 0.8525, 0.307, 0.6071], ["Zr", 0.5968, 0.0205, 0.3006], ["O", 0.7325, 0.8838, 0.4339], ["Al", 0.3542, 0.3394, 0.5611], ["Zr", 0.9528, 0.5156, 0.3808], ["O", 0.4839, 0.9924, 0.5115], ["O", 0.4663, 0.7207, 0.7399], ["H", 0.0719, 0.2752, 0.2339], ["H", 0.0226, 0.7351, 0.2201], ["H", 0.6628, 0.9544, 0.1975], ["H", 0.3182, 0.6061, 0.2759], ["H", 0.6738, 0.7416, 0.8117], ["H", 0.0405, 0.8382, 0.8041], ["H", 0.4768, 0.5262, 0.9149], ["H", 0.2521, 0.9862, 0.8633]]}, "definitions": "The barrier for holes is the channel's valence edge less the insulator's, and that for electrons is the insulator's conduction edge less the channel's. By our own rule, the glass's valence edge passes over one filled level for every 20 anions, which in oxides usually puts it 0.2 to 0.7 eV under the highest, and with nitrogen can put it further. Its conduction edge passes over up to as many empty levels that are spread over fewer than ten atoms.", "run_times": ["r²SCAN and HSE06 on the channel in our DFT code, 2 runs (3 to 12 atoms): 22 to 28 s each on 16 vCPUs (AMD EPYC, Intel Xeon).", "melt, quench and vibrations of the glass with PET-MAD, 6 runs (112 atoms): 2,454 to 3,212 s each on 4 vCPUs (AMD EPYC).", "r²SCAN relaxation of the glass in our DFT code, 6 runs (112 atoms): 98 to 473 s each on 16 vCPUs (AMD EPYC, Intel Xeon).", "levels of the glass in our DFT code, once with HSE06 and twice with dielectric-dependent PBE0, 6 runs (112 atoms): 279 to 484 s each on 16 vCPUs (AMD EPYC, Intel Xeon).", "melt and quench of the film with PET-MAD, 16 runs (124 atoms): 737 to 2,290 s each on 4 vCPUs (AMD EPYC, Intel Xeon).", "relaxation of the sheet on the film with PET-MAD and D3, 16 runs (160 atoms): 264 to 735 s each on 4 vCPUs (AMD EPYC, Intel Xeon).", "r²SCAN+rVV10 relaxation of the stack in our DFT code, 16 runs (160 atoms): 63 to 152 s each on 16 vCPUs (AMD EPYC, Intel Xeon)."]}